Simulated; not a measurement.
{"property": "adsorption energy", "adsorbate": "HBr", "adsorbate_name": "hydrogen bromide", "adsorbate_formula": "HBr", "surface": "dried amorphous SiO₂, with strained, exposed Si and 1.4 free OH per nm²", "series": ["Adsorption of the hydrides of Ge, As, Se and Br on dried amorphous SiO₂, with strained, exposed Si and 1.4 free OH per nm², changing the element", "Adsorption of the hydrogen halides on dried amorphous SiO₂, with strained, exposed Si and 1.4 free OH per nm², changing the halogen", "Adsorption of HBr on amorphous SiO₂, changing how the surface is ended"], "definition": "The energy of the slab with one adsorbate, less those of the relaxed clean slab and the free adsorbate, so that a negative one means binding. It has no zero-point, thermal or spin–orbit term.", "method": "Plane-wave PAW DFT, with a dipole correction and Gaussian smearing of 0.01 eV, extrapolated to none. r²SCAN+rVV10 relaxed the slabs at a cutoff of 570 eV with the Γ point. rev-vdW-DF2, RPBE-D3, HSE06-D3 and ωB97M-V are self-consistent single points on those structures, at 510 eV (570 for ωB97M-V). D3 is the dftd3 library's, with zero damping for RPBE and Becke–Johnson damping for HSE06. The free adsorbate is in a box, at Γ. The DFT code's cutoffs are the middle of a smooth edge, and its single points have its search for lower electronic states. The slab's runs have no spin, and that with the adsorbate was tested for a magnetic state.", "slab": "The slab was cut from a glass that the learned potential PET-MAD-S 1.6 quenched from the melt, and that r²SCAN+rVV10 relaxed to zero stress. Its lower part is held, and the cut bonds there are capped with H or OH. That potential chose which silanols to condense, and annealed the top, and r²SCAN+rVV10 then chose among several forms. Its cell has 58 O, 29 Si and 8 H, and one adsorbate on one side, which is 0.69 per nm².", "search": "The learned potential PET-MAD with D3 proposed poses from 80 starts and 24 further moves. DFT took a few steps in 10 trials, and went on to relax 4. The search was for the whole molecule, and didn't look for its reactions, whose products may lie much lower. Starts were put in contact, so a barrier may lie between the gas and a structure here.", "known_errors": "Against 14 measured energies of small molecules on hydroxylated silica, r²SCAN+rVV10 failed our check. It missed them by 0.51 eV on average (95% of their mean), mostly binding too strongly, and changes between like cases by 0.30 eV (326%). The other methods' errors in the energies were 83% in rev-vdW-DF2, 78% in RPBE-D3, 101% in HSE06-D3 and 93% in ωB97M-V. All but one of those cases set a powder against the best site of a small patch of glass, which has deep hollows and strained Si. They leave out additions across a Si–O bond, by a rule made after the first results. On quartz, the one crystal, r²SCAN+rVV10's error was 5%. None of those adsorbates had Br. In 76 adsorptions of molecules on silicon and, less often, its oxide and nitride, mostly weak ones, the mean differences from our values corrected to CCSD(T) were 8% (0.05 eV) for r²SCAN+rVV10, 10% for rev-vdW-DF2, 12% for ωB97M-V, 15% for RPBE-D3 and 17% for HSE06-D3. In 70 random cases, two searches that were at least as thorough as this one differed by over 0.05 eV in five (by up to 1.2 eV, or about 50%), and in a sixth only one of them found a minimum with the molecule whole. So a lower structure is missed in a few per cent or more. In 25 cases, 1.3 to 2 times the area moved the energy by 0.02 eV on average (1%), and 0.19 at most. In 27 cases on nine crystalline faces, a slab half as thick again moved it by 0.01 eV on average (1%) and 0.08 at most, but on rutile TiO₂(110) the thickness moved it by up to 0.3 eV (12%). ", "notes": ["This is one patch of 1.5 nm² of one glass, whose sites differ from each other and from other patches'. It has strained small rings, and hollows about 5 Å deep. Its two silanols are a vicinal pair, with no hydrogen bond. One top Si is strongly flattened, and may be unusually reactive.", "The energies here count from a higher, metastable form."], "adsorption_energy_eV": {"r²SCAN+rVV10": -0.46, "rev-vdW-DF2": -0.4, "RPBE-D3": -0.35, "HSE06-D3": -0.49, "ωB97M-V": -0.38}, "agreement": "The 5 functionals agree on the sign. They span 0.14 eV, or 30% of r²SCAN+rVV10's value.", "in_r²SCAN+rVV10": {"geometry": {"about": "A bond here is a distance within 0.4 Å of the sum of two covalent radii, or 0.3 Å with H.", "binding": "No atom of it is within bonding distance of the surface. It donates 1 hydrogen bond and accepts 1 hydrogen bond. Within the slab 1 Si–O bond formed.", "hydrogen_bonds_ang": [{"adsorbate Br–H···O": 1.62}, {"surface O–H···Br": 2.45}], "height_of_its_lowest_Br_over_the_outermost_O_ang": -0.21, "its_most_changed_bonds_free_and_adsorbed_ang": {"Br–H": [[1.418, 1.478]]}, "largest_move_in_the_slab_but_for_H_ang": {"O": 0.4}, "shortest_distance_to_its_periodic_images_ang": 11.04}, "parts_of_the_energy_eV": {"straining_the_slab": 0.1, "straining_the_adsorbate": 0.04, "joining_the_two_in_those_shapes": -0.6}, "rVV10's_term_within_the_whole_eV": -0.2, "bader_charges_e": {"net_on_the_adsorbate's_atoms": -0.02, "at_its_closest_bonds_before_and_after": {"adsorbate H": [0.13, 0.3], "surface O (which had bonds to 2 Si)": [-1.68, -1.63], "surface H (which had bonds to 1 O)": [0.61, 0.62], "adsorbate Br": [-0.13, -0.33]}}, "dipole_of_the_free_adsorbate_debye": 0.83, "shift_of_the_vacuum_level_on_adsorption_eV": 0.44, "vibrations": {"about": "Harmonic and unscaled. The slab is fixed. Modes against the surface are rough, and those under 100 cm⁻¹ aren't listed.", "free_per_cm": [2640], "adsorbed_per_cm": [1932, 712, 578], "change_of_zero_point_energy_on_adsorption_eV": 0.05}, "other_relaxed_structures": [{"binding": "No atom of it is within bonding distance of the surface. It donates 1 hydrogen bond and accepts 1 hydrogen bond.", "energy_from_the_same_zero_eV": -0.41}, {"binding": "No atom of it is within bonding distance of the surface. It donates 1 hydrogen bond.", "energy_from_the_same_zero_eV": -0.37}], "structure": {"about": "In Å, from the slab's nearest atom, with z along the outward normal.", "cell_ang": [[12.048, 0.0, 0.0], [-0.184, 12.041, 0.0], [0.0, 0.0, 27.0]], "adsorbate": ["Br 2.21 0.29 2.14", "H 1.16 0.17 1.11"], "nearest_atoms_of_the_slab": ["O 0.00 0.00 0.00", "H 1.73 2.67 2.40", "Si -1.26 -1.09 0.58", "Si 0.13 0.68 -1.44", "O -0.14 -2.34 0.53", "O -1.73 0.19 1.54", "O 2.12 -1.76 -0.93", "O 1.46 1.55 -1.61", "O 1.84 3.63 2.46", "O 3.75 0.29 -1.13", "Si 1.08 -2.90 -0.43", "Si 3.08 1.70 -1.60", "Si 3.67 -1.34 -1.19", "O 0.01 -0.57 -2.46"]}}, "orbital_levels_from_the_vacuum_eV": {"about": "A thin slab's edges differ from a thick crystal's, and may be those of either face. An empty level within 1.2 eV of the vacuum is left out.", "r²SCAN+rVV10": {"clean_slab_over_the_whole_zone": {"highest_filled": -8.0, "lowest_empty": -2.19}, "free_adsorbate": {"highest_filled": -7.74}, "with_the_adsorbate_on_the_mesh": {"highest_filled": -7.78, "lowest_empty": -2.39, "shares_of_those_on_the_adsorbate": [0.93, 0.02]}}, "HSE06": {"clean_slab_over_the_whole_zone": {"highest_filled": -8.93, "lowest_empty": -2.01}, "free_adsorbate": {"highest_filled": -8.37}, "with_the_adsorbate_on_the_mesh": {"highest_filled": -8.35, "lowest_empty": -2.18, "shares_of_those_on_the_adsorbate": [0.94, 0.02]}}}, "runs_below": "They are those on the slab with its adsorbate, and any that ran out of memory. The references' had like inputs, and are left out with their warnings. The first steps were stopped after six on purpose, which the DFT code can call a failure.", "run_times": ["search for poses with the learned potential PET-MAD-S 1.6.0 and D3 (97 atoms): 744 s on 16 vCPUs (AMD EPYC).", "r²SCAN+rVV10 first steps from several poses in the DFT code, 3 runs (97 atoms): 123 to 285 s each on 8 vCPUs (AMD EPYC).", "r²SCAN+rVV10 relaxation, 4 runs (97 atoms): 63 to 141 s each on 8 vCPUs (AMD EPYC).", "r²SCAN+rVV10 forces at displaced structures, for vibrations, in the DFT code (97 atoms): 272 s on 8 vCPUs (AMD EPYC).", "r²SCAN+rVV10 single point, 3 runs (97 atoms): 97 to 169 s each on 8 vCPUs (AMD EPYC).", "rev-vdW-DF2 and RPBE single points (97 atoms): 39 s on 8 vCPUs (AMD EPYC).", "HSE06 single point (97 atoms): 15 s on one H200.", "ωB97M-V single point (97 atoms): 21 s on one H200."]}